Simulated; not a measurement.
{"formula": "LaCo4Sn12", "space_group": "Im-3", "property": "orbital make-up of the electronic states", "method": {"name": "r²SCAN, with Löwdin's projections of the states", "program": "our DFT code", "known_error": "In our tests on 61 crystals, our DFT code and VASP agreed within 0.05 eV on a centre and 1 point on a share nine times in ten, but another choice of orbitals often changes a share by 10 to 60% of itself, and typically moves a centre by 0.1 eV, or by 0.3 for an early metal's d and 0.7 for a metal's p."}, "notes": ["Our DFT code projects the states on free atoms' orbitals, made orthogonal by Löwdin's method, and our own script averages over energy, so counts and shares are approximate.", "A shell's centre is the mean energy of the middle 80% of its filled states, over all its element's atoms, and its marks are the means around their 10% and 90% points. Its count includes its share of the bonds, so a formally empty shell has one too.", "Energies are from the Fermi level, and states are counted down to −12 eV, or −17 for La 5d, Sn 5s and Sn 5p. A shell may have gaps between its marks, so its centre is a mean and needn't be a level. Weight in a distant band can pull a mark far out, and the centre too.", "Densities of states are of both spins, and are converged to about 5%, except beside narrow peaks and in dips. Those at the Fermi level are averaged over about 0.1 eV, so beside a steep edge they take in its tail.", "The rest of the states lies in shells that aren't named, such as most elements' outer s, or in no orbital, as between the atoms. Most metals' empty p shells aren't projected on, so their neighbours' counts and shares take in part of that weight.", "The d shell of La is wide enough to take in part of the neighbours' states, so its weight in the filled states and at the Fermi level can be too high.", "The f shell of La is empty in the free atom, so its count is mixed in from other states, and its weight in the filled states and at the Fermi level depends much on the projection.", "These states are calculated without spin–orbit coupling, which would split Sn 5p.", "The remaining notes are on the crystal's structure and ground state.", "r²SCAN puts the magnetic metals Cr, Fe and Co too low in energy beside many of their compounds, so one that has been made can seem unstable, most of all where that element is among its competing phases. r²SCAN puts grey tin, the reference for Sn, about 0.1 eV per atom too far below white tin, the metal (against the real difference in Mehl et al., arXiv:2010.07168). So a metal's formation energy can be about 0.1 eV too high for each Sn atom, as our fit to measured intermetallics also finds, with a wide scatter. That changes its energy above the hull only where elemental Sn is a competing phase.", "r²SCAN can give a metal moments that are too large, or that the real one lacks, and can choose the wrong order."], "caution": "The crystal's structure or ground state is in some doubt; see the notes after the results.", "values": {"filled_shells": {"La 5d": {"electrons_per_atom": 2.4, "centre_eV": -2.47, "lower_mark_eV": -7.2, "upper_mark_eV": -0.5}, "La 4f": {"electrons_per_atom": 0.2, "centre_eV": -1.35, "lower_mark_eV": -4.8, "upper_mark_eV": -0.1}, "Co 3d": {"electrons_per_atom": 8.0, "centre_eV": -1.63, "lower_mark_eV": -3.0, "upper_mark_eV": -0.6}, "Sn 5s": {"electrons_per_atom": 1.5, "centre_eV": -7.02, "lower_mark_eV": -9.7, "upper_mark_eV": -3.0}, "Sn 5p": {"electrons_per_atom": 2.5, "centre_eV": -2.87, "lower_mark_eV": -7.6, "upper_mark_eV": -0.6}}, "states_at_the_fermi_level_per_eV_per_atom": 0.49, "mean_states_per_eV_per_atom_in_ranges_from_the_fermi_level": {"−1.5 to 0 eV": 0.99, "−0.3 to 0 eV": 0.56, "0 to 0.3 eV": 0.63, "0 to 1.5 eV": 0.43}, "shares_at_the_fermi_level_percent": {"Sn 5p": 43, "Co 3d": 42, "Sn 5s": 6, "La 5d": 3, "La 4f": 2, "the rest": 4}, "states_at_the_fermi_level_per_eV_per_atom_of_its_element": {"La 5d": 0.24, "La 4f": 0.17, "Co 3d": 0.89, "Sn 5s": 0.043, "Sn 5p": 0.3}}, "structure": {"cell": {"a": 9.194}, "sites": [["La", "2a", 0, 0, 0], ["Co", "8c", 0.25, 0.25, 0.25], ["Sn", "24g", 0, 0.1717, 0.3341]], "relaxed_in": "r²SCAN", "starting_structure": "a calculated one from the Alexandria database"}, "ground_state": {"method": "r²SCAN", "program": "our DFT code", "energy_above_hull_meV_per_atom": 110, "magnetic_order": "antiferromagnetic", "kind_of_order_is_decided_in_this_method": false}, "notes_on_the_results": {"notes": ["Within 1.5 eV of the Fermi level the density of states, per eV and atom and averaged over about 0.1 eV, is highest (1.36) at the lower end of that range. Within 1.5 eV of the Fermi level it is lowest (0.11) at +1.10 eV.", "The remaining notes are on the crystal's structure and ground state.", "The magnetic order is undecided, since the lowest states are too close to rank with confidence."]}, "run_times": {"this_property": ["Our DFT code, r²SCAN single point with density of states (34 atoms, 4×4×4 k-mesh, 7×7×7 k-mesh for the density of states, spin-polarised): 4.2 min on 16 vCPUs (Intel Xeon)."]}}